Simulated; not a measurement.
{"formula": "NiAsO3", "space_group": "P1", "property": "dielectric response", "method": {"name": "r²SCAN+U (U = 2.4 eV on Ni) finite displacements for the vibrations and the Born charges, by forces and Berry phases, and HSE06 perturbation theory for the electronic permittivity, at 0 K, in its magnetic order", "program": "dft", "known_error": "In our tests of this method on magnetic insulators in which HSE06 gave a value, most of them with a U, the electronic permittivity was typically 5% from the measured one (12 crystals, whose mean errors reached 10%), and the static one typically 7% (15, many measured at room temperature, whose mean errors reached 21%)."}, "notes": ["The indices and the reflectance, at normal incidence, hold well below the gap and above the vibrations, and the polarisability is by Clausius and Mossotti's relation. A single permittivity is a mean over directions, and the single index and the reflectance follow from the mean electronic permittivity. The principal indices are listed lowest first, and the birefringence is their spread.", "Tensors have x along a and y in the plane of a and b, and a Born tensor is that of the atom at its site's listed position, with a row for each direction of the field. An element's sites are numbered in the structure's order.", "The listed frequencies are harmonic, at Γ and transverse, with each degenerate set given once. Stability away from Γ wasn't calculated.", "The static permittivity is for a cell that keeps its shape, so it leaves out any part from a piezoelectric strain.", "The remaining notes are on the crystal's structure and ground state.", "In our tests on oxides of divalent Mn or Ni, the gap in r²SCAN with a U was mostly too narrow, by up to 1.8 eV.", "r²SCAN+U can choose the wrong magnetic order, or give one to a crystal that really has none."], "caution": "Some of these results are doubtful; see the notes after them.", "values": {"static_permittivity": 8.72, "electronic_permittivity": 3.85, "ionic_permittivity": 4.87, "refractive_index": 1.96, "principal_refractive_indices": [1.932, 1.961, 1.993], "birefringence": 0.061, "reflectance_below_the_gap": 0.106, "electronic_polarisability_Å3_per_formula_unit": 6.99, "static_permittivity_tensor": [[8.72, -0.66, -1.13], [-0.66, 9.0, 1.69], [-1.13, 1.69, 8.45]], "electronic_permittivity_tensor": [[3.81, 0.01, 0.06], [0.01, 3.95, 0.05], [0.06, 0.05, 3.79]], "born_charges_e": [{"site": "Ni1", "mean": 2.32, "tensor": [[2.26, -0.22, -0.11], [-0.05, 2.38, -0.06], [-0.02, 0.02, 2.32]]}, {"site": "Ni2", "mean": 2.26, "tensor": [[2.06, 0.28, 0.24], [0.09, 2.48, -0.05], [0.21, -0.28, 2.24]]}, {"site": "As1", "mean": 3.91, "tensor": [[3.84, -0.38, 0.15], [-0.21, 4.13, 0.25], [-0.06, 0.74, 3.76]]}, {"site": "As2", "mean": 2.79, "tensor": [[3.18, -0.44, 0.18], [-0.38, 2.12, 0.53], [0.21, 0.35, 3.07]]}, {"site": "O1", "mean": -1.79, "tensor": [[-1.67, -0.05, 0.5], [-0.05, -1.93, -0.08], [0.61, -0.11, -1.78]]}, {"site": "O2", "mean": -1.82, "tensor": [[-1.71, 0.54, -0.52], [0.48, -1.79, 0.19], [-0.52, 0.24, -1.96]]}, {"site": "O3", "mean": -2.0, "tensor": [[-1.91, -0.67, -0.58], [-0.56, -1.97, -0.34], [-0.9, -0.72, -2.11]]}, {"site": "O4", "mean": -2.04, "tensor": [[-1.96, 0.18, 1.17], [0.37, -1.77, -0.62], [1.23, -0.46, -2.39]]}, {"site": "O5", "mean": -1.77, "tensor": [[-2.09, -0.44, -0.46], [-0.49, -1.62, -0.06], [-0.42, -0.13, -1.61]]}, {"site": "O6", "mean": -1.86, "tensor": [[-2.01, 1.21, -0.58], [0.78, -2.03, 0.24], [-0.35, 0.34, -1.54]]}], "infrared_active_frequencies_cm-1": [137, 153, 159, 173, 187, 193, 212, 223, 246, 263, 275, 301, 338, 352, 374, 388, 428, 447, 455, 503, 546, 693, 703, 778, 809, 846, 863], "permittivity_that_each_adds": [0.19, 0.07, 0.18, 0.26, 0.35, 0.25, 0.1, 0.12, 0.23, 0.54, 0.05, 0.41, 0.04, 0.04, 0.16, 0.07, 0.1, 0.53, 0.03, 0.28, 0.03, 0.34, 0.24, 0.11, 0.01, 0.06, 0.08], "other_optical_frequencies_cm-1": [], "highest_polar_longitudinal_frequency_cm-1": 918}, "structure": {"cell": {"a": 4.609, "b": 5.269, "c": 5.251, "alpha": 100.73, "beta": 96.08, "gamma": 103.76}, "sites": [["Ni", "1a", 0, 0, 0], ["Ni", "1a", 0.0898, 0.3214, 0.5608], ["As", "1a", 0.4008, 0.868, 0.562], ["As", "1a", 0.6367, 0.4897, 0.1022], ["O", "1a", 0.1748, 0.7313, 0.7636], ["O", "1a", 0.2086, 1.0015, 0.3584], ["O", "1a", 0.3166, 0.2761, 0.8984], ["O", "1a", 0.446, 0.562, 0.3995], ["O", "1a", 0.7516, 0.0569, 0.6884], ["O", "1a", 0.8124, 0.2702, 0.2226]], "relaxed_in": "r²SCAN+U (U = 2.4 eV on Ni)", "starting_structure": "a calculated one from the Open Quantum Materials Database"}, "ground_state": {"method": "r²SCAN+U", "program": "dft", "energy_above_hull_meV_per_atom": 55, "magnetic_order": "antiferromagnetic"}, "notes_on_the_results": {"notes": ["Perturbation theory here doesn't take r²SCAN with spin, so the electronic permittivity is HSE06's, on the same structure. The field's k-mesh was a little too coarse. So HSE06's response is corrected by half of the change that PBEsol+U shows from that mesh to a converged one, since HSE06's electronic permittivity changed by about that share in our tests. Uncorrected, the mean electronic permittivity is 3.81.", "Of the 4.87 that the ions add to the mean permittivity, 0.54 comes from the vibration at 263 cm⁻¹ (kinetic energy 43% O, 39% Ni and 18% As), 0.53 from that at 447 cm⁻¹ (87% O) and 0.41 from that at 301 cm⁻¹ (63% O, 20% Ni and 16% As). The lowest vibration that adds 0.1 or more is at 137 cm⁻¹ (44% As, 31% O and 26% Ni), and adds 0.19. The polar vibrations' mean frequency, weighted by what each adds and taken over inverse squares, is 254 cm⁻¹.", "The lowest optical vibration's kinetic energy is 44% As, 31% O and 26% Ni, and the highest one's 87% O and 13% As.", "For comparison, the crystal was relaxed again and calculated wholly in PBEsol, with a U of 6.2 eV on Ni. Its volume there is 0.2% smaller. Its gap on the k-mesh is then 2.89 eV. That gives a mean electronic permittivity of 4.42 and a static one of 10.6, with the lowest vibration at 128 cm⁻¹. That relaxation, and any run in PBEsol with phonons or Berry phases, count in this record's times, but not in its values."]}, "run_times": {"this_property": ["r²SCAN+U finite-difference Γ-point phonons with their ground state (20 atoms, 40 k-points, spin-polarised): 70 min on 16 vCPUs (AMD EPYC).", "r²SCAN+U single point with Berry-phase polarisation, 33 runs (20 atoms, 75 k-points, spin-polarised): 3.3 to 14 min each on 4 vCPUs, summing to 3.2 h.", "r²SCAN+U single point with Berry-phase polarisation, 28 runs (20 atoms, 75 k-points, spin-polarised): 80 s to 2.6 min each on 16 vCPUs, summing to 53 min.", "HSE06 single point (20 atoms, 12 k-points, spin-polarised): 31 s on 16 vCPUs (AMD EPYC).", "HSE06 DFPT permittivity and Born charges with their ground state (20 atoms, 12 k-points, spin-polarised): 34 min on 16 vCPUs (AMD EPYC).", "PBEsol+U single point, 2 runs (20 atoms, spin-polarised): 82 s (40 k-points) and 1.8 min (168 k-points) on 4 vCPUs.", "PBEsol+U single point (20 atoms, 168 k-points, spin-polarised): 20 s on 16 vCPUs (AMD EPYC).", "PBEsol+U single point with band energies (20 atoms, 168 k-points, bands at 143 k-points, spin-polarised): 44 s on 16 vCPUs (AMD EPYC).", "PBEsol+U single point with band energies, 4 runs (20 atoms, 168 k-points, spin-polarised): from 87 s (bands at 15 k-points) to 2.2 min (bands at 60 k-points) on 4 vCPUs, summing to 7.7 min.", "PBEsol+U DFPT permittivity and Born charges with their ground state (20 atoms, 12 k-points, spin-polarised): 3.1 min on 4 vCPUs (AMD EPYC 9R45).", "PBEsol+U DFPT permittivity and Born charges with their ground state (20 atoms, 40 k-points, 256-point k-mesh for the field's response in a reduced basis, spin-polarised): 4.6 min on 32 vCPUs (Intel Xeon).", "PBEsol+U relaxation (20 atoms, 40 k-points, spin-polarised, 8 steps): 41 s on 4 vCPUs (AMD EPYC).", "PBEsol+U DFPT Γ-point phonons, permittivity and Born charges with their ground state (20 atoms, 40 k-points, 256-point k-mesh for the field's response in a reduced basis, spin-polarised): 21 min on 32 vCPUs (AMD EPYC).", "Together these used 69 vCPU-hours."]}}